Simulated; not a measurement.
{"formula": "CdS", "space_group": "F-43m", "property": "a dopant's or impurity's charge states, levels and formation energy", "of": {"defect": "Te on S's site"}, "series": ["Guests on S's site in CdS (F-43m)", "Te on S's site in different crystals"], "results": {"r²SCAN": {"method": {"name": "r²SCAN supercell at one k-point, searched from several starting structures in PBEsol, corrected for its size, and set against HSE06's band edges, with the energies of the states that are stable or nearly so from a larger supercell of 128 atoms", "program": "VASP 6.6.1 for the supercells and the alignment of the band edges, and our DFT code for the host's permittivities, gap in HSE06 and competing phases, with our own scripts for the search, the relaxations and the size correction", "known_error": "As it's run here, against 16 measured levels of s and p elements on a site (12 in Si or Ge), this method was 0.09 eV off on average, or 7% of the gap (34% at worst), where guessing mid-gap is 31% off. That passed our mark. It gave no value for 2 more. The tests of the method as it's run here weren't blind: the calculation, and our rules for which values count, were refined after results on those cases had been seen, though nothing was fitted to them. Localised holes have come out as much as 0.8 eV too deep, which for Zn in Ga₂O₃ was 108% of the measured depth. Formation energies were checked only for 8 interstitial 3d metals in Si, and were 0.43 eV (16%) from measured ones on average, and mostly too low.", "formation_energies": "They are VASP's, all raised by 0.02 eV, which is our DFT code's difference from it on single points at a charge of 0, each with its own elements. That is because VASP's PAW files here are lighter."}, "values": {"host_band_gap_in_HSE06_eV": 2.11, "stable_charges": [1, 0], "transition_levels": [{"charges": "+1/0", "rests_on": "the carrier's orbital in the distorted cell without it, which avoids self-interaction", "above_valence_band_eV": 0.19, "below_conduction_band_eV": 1.92}], "formation_energy_with_fermi_level_at_valence_band_top_eV": {"+2": 0.29, "+1": 0.1, "0": 0.29}, "formation_energy_with_fermi_level_in_mid_gap_eV": 0.29, "growth_for_these_energies": {"favours_the_defect": "most", "chemical_potentials_from_elements_at_0_K_eV": {"Te": 0.0, "S": -0.48}, "in_equilibrium_with": ["solid CdTe from the Materials Project"]}, "unpaired_electrons": {"+1": 1, "0": 0}}, "bader_charges": {"method": "Bader's partition of r²SCAN's density in our DFT code, on VASP's structures and spins, in units of e. They are usually much smaller than formal charges.", "by_the_cell's_charge": {"0": {"guest": -0.61, "atom_that_it_replaces": -0.94, "nearest_neighbours": [{"element": "Cd", "count": 4, "mean_charge": 0.85, "in_the_perfect_crystal": 0.94}]}}}, "second_code": {"method": "Our DFT code repeated the stable states in r²SCAN as single points on VASP's structures and spins, with its own PAW files and its own energies of the elements. It then searched each for a lower electronic state, with the spin free and the atoms held. The structures, the band edges, any change in a larger supercell and any hydrogen-like estimate are taken from the first calculation, so those aren't checked. For a localised carrier only the closed shell at its structure was repeated, since its energy is taken from that.", "levels_above_valence_band": {"(+1/0)": {"VASP_eV": 0.19, "dft_eV": 0.19, "difference_as_percent_of_the_gap": 0.0}}, "formation_energy_from_the_elements_in_mid_gap": {"VASP_eV": 0.75, "dft_eV": 0.77, "difference_as_percent": 2.7}, "search_by_charge": {"0": "It found no state more than 0.05 eV lower."}}}, "HSE06": {"method": {"name": "HSE06 supercell at one k-point, with the atoms relaxed from where r²SCAN left them after a search in PBEsol, and corrected for its size, with r²SCAN's changes of energy in a larger supercell of 128 atoms", "program": "Our DFT code, after the semilocal runs in VASP 6.6.1, with our own scripts for the search, the relaxations and the size correction", "known_error": "As it's run here, against 18 measured levels of s and p elements on a site (13 in Si or Ge), this method was 0.08 eV off on average, or 9% of the gap (36% at worst), and mostly too high, where guessing mid-gap is 32% off. That passed our mark. The tests of the method as it's run here weren't blind: the calculation, and our rules for which values count, were refined after results on those cases had been seen, though nothing was fitted to them. It usually binds a localised hole less deeply than the study in r²SCAN does."}, "values": {"host_band_gap_eV": 2.11, "stable_charges": [2, 0], "further_charges_may_be_stable": true, "transition_levels": [{"charges": "+2/0", "above_valence_band_eV": 0.04, "below_conduction_band_eV": 2.07}]}}, "DD-RSH-CAM": {"method": {"name": "DD-RSH-CAM supercell at one k-point, with the atoms relaxed from where r²SCAN left them after a search in PBEsol, and corrected for its size, with r²SCAN's changes of energy in a larger supercell of 128 atoms", "program": "Our DFT code, after the semilocal runs in VASP 6.6.1, with our own scripts for the search, the relaxations and the size correction", "known_error": "As it's run here, against 16 measured levels of s and p elements on a site (13 in Si or Ge), this method was 0.10 eV off on average, or 10% of the gap (42% at worst), and mostly too high, where guessing mid-gap is 31% off. That passed our mark. It gave no value for 2 more. The tests of the method as it's run here weren't blind: the calculation, and our rules for which values count, were refined after results on those cases had been seen, though nothing was fitted to them. Localised holes have come out over 1 eV too deep, which for Li in MgO is over 150% of the measured depth."}, "values": {"host_band_gap_eV": 2.68, "stable_charges": [2, 0], "transition_levels": [{"charges": "+2/0", "above_valence_band_eV": 0.37, "below_conduction_band_eV": 2.31}]}}}, "formation_energy_from_the_elements_in_mid_gap": {"about": "The guest comes from its element at 0 K, and any atom that it replaces returns to its own, so no compound limits their chemical potentials. The Fermi level is in the middle of HSE06's gap, and each method has its own lowest charge there. The elements have r²SCAN's structures and magnetic orders in each method, but for weak moments and moves worth under 0.05 eV, and any change that r²SCAN found in a larger supercell is added in each. Unless it's noted otherwise, the r²SCAN and rev-vdW-DF2 values are VASP's, shifted by our DFT code's difference from it on single points in r²SCAN. The HSE06 value comes from the same code and supercells as its levels, with no dispersion forces. The rev-vdW-DF2 value comes from single points in VASP on r²SCAN's structures and spins, at each charge within 0.5 eV of the lowest in r²SCAN. HSE06's and rev-vdW-DF2's formation energies haven't been checked against measurements.", "r²SCAN": {"program": "VASP, shifted towards our DFT code", "charge": 0, "energy_eV": 0.77}, "HSE06": {"program": "our DFT code", "charge": 0, "energy_eV": 0.7, "by_charge_with_fermi_level_at_valence_band_top_eV": {"+2": 0.63, "0": 0.7}}, "rev-vdW-DF2": {"program": "VASP, shifted towards our DFT code", "charge": 0, "energy_eV": 0.82}, "agreement": {"on_the_sign": "they agree", "spread_eV": 0.12, "spread_as_percent_of_the_mean_size": 16}}, "explaining_quantities": {"about": "These are for the first supercell, and the charges that came out stable, except those whose energy is only an estimate. Each functional relaxes from the last one's structure, and stops once it's predicted to gain under 8 meV more (16 in r²SCAN, after its first step), so distances may be a few hundredths of an Å off its own minimum, or still the last one's. One k-point can split bonds that should be equal, by as much as 6% for a soft centre in a narrow gap, and so a splitting of that size doesn't show a real distortion. A guest's move off its site may be false too. Orbitals are Kohn–Sham ones at the supercell's one k-point, which misses the band edges, and count from that functional's own valence-band top with no correction for the cell's charge, so they aren't transition levels. The nearest atoms needn't all be bonded.", "host_band_edges_on_r²SCAN's_structure_with_the_mean_potentials_aligned": {"r²SCAN": {"valence_band_top_eV": 0.0, "conduction_band_bottom_eV": 1.53}, "HSE06": {"valence_band_top_eV": -0.39, "conduction_band_bottom_eV": 1.72}}, "host_static_permittivity_in_r²SCAN_principal_values": [9.1, 9.1, 9.1], "r²SCAN": {"moments_and_shares": "within VASP's atomic spheres", "nearest_atoms_of_the_replaced_atom_Å": {"Cd": [2.54, 2.54, 2.55, 2.55]}, "by_charge": {"+1": {"nearest_atoms_Å": {"Cd": [2.85, 2.88]}, "guest_off_its_site_Å": 0.04, "largest_move_of_a_host_atom_Å": 0.36, "percent_of_the_trapped_carrier_on_the_guest": 34}, "0": {"no_atom_moved_in_this_functional": true, "nearest_atoms_Å": {"Cd": [2.75, 2.75, 2.75, 2.75]}, "guest_off_its_site_Å": 0.01, "largest_move_of_a_host_atom_Å": 0.21, "the_cell's_moment_μB": 0, "highest_filled_orbital": {"eV": 0.08, "percent_on_the_guest": 18}, "lowest_empty_orbital": {"eV": 2.46, "percent_on_the_guest": 2}}}}, "HSE06": {"moments_and_shares": "Hirshfeld's and Voronoi's, in our DFT code", "nearest_atoms_of_the_replaced_atom_Å": {"Cd": [2.54, 2.54, 2.55, 2.55]}, "by_charge": {"+2": {"nearest_atoms_Å": {"S": [2.45], "Cd": [2.83, 2.84, 3.03]}, "guest_off_its_site_Å": 0.67, "largest_move_of_a_host_atom_Å": 1.09, "the_cell's_moment_μB": 0, "highest_filled_orbital": {"eV": -0.12, "percent_on_the_guest": 9}, "lowest_empty_orbital": {"eV": 2.29, "percent_on_the_guest": 28}}, "0": {"no_atom_moved_in_this_functional": true, "nearest_atoms_Å": {"Cd": [2.75, 2.75, 2.75, 2.75]}, "guest_off_its_site_Å": 0.01, "largest_move_of_a_host_atom_Å": 0.21, "the_cell's_moment_μB": 0, "highest_filled_orbital": {"eV": 0.09, "percent_on_the_guest": 22}, "lowest_empty_orbital": {"eV": 3.07, "percent_on_the_guest": 1}}}}, "DD-RSH-CAM": {"moments_and_shares": "Hirshfeld's and Voronoi's, in our DFT code", "nearest_atoms_of_the_replaced_atom_Å": {"Cd": [2.54, 2.54, 2.55, 2.55]}, "by_charge": {"+2": {"nearest_atoms_Å": {"S": [2.43], "Cd": [2.84, 2.84, 3.03]}, "guest_off_its_site_Å": 0.69, "largest_move_of_a_host_atom_Å": 1.1, "the_cell's_moment_μB": 0, "highest_filled_orbital": {"eV": -0.12, "percent_on_the_guest": 14}, "lowest_empty_orbital": {"eV": 2.92, "percent_on_the_guest": 26}}, "0": {"no_atom_moved_in_this_functional": true, "nearest_atoms_Å": {"Cd": [2.75, 2.75, 2.75, 2.75]}, "guest_off_its_site_Å": 0.01, "largest_move_of_a_host_atom_Å": 0.21, "the_cell's_moment_μB": 0, "highest_filled_orbital": {"eV": 0.11, "percent_on_the_guest": 25}, "lowest_empty_orbital": {"eV": 3.69, "percent_on_the_guest": 1}}}}}, "structure": {"host": {"relaxed_in": "r²SCAN", "relaxed_by": "our DFT code", "cell": {"a": 5.878}, "sites": [["Cd", "4a", 0, 0, 0], ["S", "4c", 0.25, 0.25, 0.25]], "starting_structure": "a measured one from the Crystallography Open Database"}, "defect_in_r²SCAN": {"supercell_vectors_Å": [[-8.816, 0.0, 8.816], [0.0, 8.816, 8.816], [-8.816, 8.816, 0.0]], "the_16_nearest_atoms_from_the_guest_by_charge_Å": {"+1": [["Cd", 1.61, -1.63, 1.61], ["Cd", -1.6, -1.63, -1.62], ["Cd", -1.62, 1.69, 1.63], ["Cd", 1.64, 1.69, -1.65], ["S", -2.93, -0.05, 2.94], ["S", 2.94, -0.06, -2.93], ["S", 2.98, 2.94, 0.04], ["S", -0.04, 2.94, -2.98], ["S", -2.99, 2.95, -0.03], ["S", 0.03, 2.95, 3.0], ["S", 2.97, -0.03, 2.98], ["S", -2.98, -0.02, -2.97], ["S", -2.96, -3.0, 0.02], ["S", -0.02, -3.01, 2.97], ["S", 2.96, -3.01, -0.01], ["S", 0.01, -3.01, -2.97]], "0": [["Cd", 1.58, -1.59, 1.59], ["Cd", -1.59, -1.59, -1.59], ["Cd", -1.59, 1.59, 1.59], ["Cd", 1.59, 1.59, -1.59], ["S", -2.97, 2.96, -0.01], ["S", -0.02, 2.96, -2.97], ["S", 2.97, 2.96, 0.02], ["S", 0.02, 2.96, 2.98], ["S", 2.97, 0.0, 2.97], ["S", -2.97, 0.0, -2.97], ["S", -2.97, -0.02, 2.97], ["S", 2.97, -0.02, -2.97], ["S", 0.01, -2.98, -2.97], ["S", 2.97, -2.98, -0.01], ["S", -0.01, -2.98, 2.97], ["S", -2.97, -2.98, 0.02]]}}}, "notes": {"on all the methods": ["Charges from +2 to −2 were calculated, in a supercell of 54 atoms whose images lie 12.5 Å apart. There, at one mean-value k-point, away from Γ, VASP relaxed 40 defect structures with PBEsol, and then, with r²SCAN, the best at each charge that the defect held. A relaxation stops, often at its first step in the second functional, once it is predicted to gain under 4 meV more in the first or 8 meV in the second (16 after its first step), and that gain is counted. One that runs out of steps may have up to 50 meV left. The size correction (after Kumagai and Oba) uses a static permittivity of 9.1. Of the structures in PBEsol, 20 began from random distortions, at charges of +2, +1 and 0. Where PBEsol left other forms near the best there, the lowest few were relaxed in r²SCAN too. Last, two in PBEsol began from the best structure of a nearby charge. That stage found no clearly lower state that is counted.", "An electron that might trap itself beside it wasn't sought.", "Only the nearest neighbours are listed, so longer bonds may be left out.", "Every value leaves out spin–orbit coupling, which in r²SCAN narrows the host's gap by 0.02 eV (1%).", "The host was relaxed with its symmetry kept. On a coarser k-mesh that both codes took, VASP's gap with the supercell's PAW files differs from our DFT code's in HSE06 by −0.006 eV (−0.3%), and in DD-RSH-CAM by +0.008 eV (+0.3%).", "DD-RSH-CAM's share of exact exchange comes from the electronic permittivity in r²SCAN, and wasn't made self-consistent. Fitted to the screening in the random-phase approximation on r²SCAN's bands, its inverse range is 1.23 Å⁻¹.", "The search can still miss a lower structure. In 91 settled defects of a random sample, twelve further random starting structures at each charge that they held lowered the least energy at some Fermi level by over 0.1 eV in 11, in r²SCAN's first supercell. The median of those falls was 0.4 eV (17% of the gap), and the largest 1.9 eV. Counting unstable charges too, 27 of 424 states fell by over 0.1 eV. This record's values include no such further random structures.", "To scale any error here, 0.1 eV is 4.7% of this crystal's gap in HSE06. The tests and other runs of ours that the methods' notes cite mostly used earlier builds of the programs."], "on r²SCAN": ["Aligned by the mean electrostatic potential, HSE06's valence-band top lies 0.39 eV below r²SCAN's, and its conduction-band bottom 0.19 eV above r²SCAN's, whose gap is 1.53 eV with the supercell's settings. Unless it is said below, a deep level stays put while those edges move, so its depth changes by that edge's shift.", "With r²SCAN, VASP also relaxed the states that are stable or nearly so in a larger supercell, of 128 atoms whose images lie 16.6 Å apart, and corrected them likewise. That changed their energies by −0.04 eV at +2, −0.03 eV at +1, +0.04 eV at +1 with the hole trapped and −0.06 eV at 0. The results include those changes, while the structures and the relaxation that follows a capture are the first cell's. Any other charge takes the change of the nearest one that was repeated without a trapped carrier. Counting from the valence-band top, the first cell alone gave (+1/0) at 0.28 eV.", "At the level (+1/0) the hole is localised on a single Te (one with 4 Cd neighbours). Its energy is taken from the orbital that it empties, in the distorted cell with that orbital filled, since r²SCAN would spread it out, and moves with the valence-band top from r²SCAN to HSE06.", "At a charge of 0, it has 4 Cd at 2.75 Å, where S had 4 Cd at 2.55 Å. At a charge of +1 the defect has the localised hole. 34% of its orbital is on one Te, with 22% in all on two S nearby. The Te's 4 bonds to Cd, of 2.75 Å, lengthen by between 0.05 and 0.12 Å.", "At a charge of +2 it or the atoms near it can rearrange, but the best such structure that was found misses being stable by 0.19 eV where it comes nearest: it has 1 S at 2.49 Å and 3 Cd at 2.85 to 3.01 Å, where S had 4 Cd at 2.55 Å (of which 1 Cd is now 3.20 Å away), and lies 0.6 Å off the site, and one S atom has moved 1.1 Å towards the defect's site.", "The following capture's numbers are only for information, and aren't settled, since the carrier is loosely trapped, and in an earlier test in GaN such a one's emission came out 0.8 eV too low, or 23% of its gap. At a charge of +1 the defect can capture an electron from the conduction-band bottom, which frees 1.92 eV. The atoms then move, by 2.6 amu^½ Å in mass-weighted distance, and give 0.25 eV to phonons, so the emission peaks at 1.67 eV. Of that relaxation, 0.12 eV is the correction for the cell's size, mostly for the ions' polarisation beyond it. The motion and its forces are only those within the cell. By the forces that set off that motion, the phonons' mean energy is 20 meV, and so the Huang–Rhys factor is 12. That makes the band 0.17 eV wide at half its height in the cold, and 0.27 eV at 300 K. The two states' parabolas cross 2.8 eV up, which is the classical barrier to capture without light. Any error in HSE06's gap passes into these energies.", "At a charge of +1 the hole is no deeper than so loose a carrier can come out too deep, so it may not be localised at all. In GaN, two holes that spread as far over their neighbours as this one still came out about 0.2 eV too deep, or 6% of its gap, in the larger supercell.", "The chemical potentials rest on energies at 0 K in r²SCAN, by our DFT code, of the elements, the host and any competing phases, each relaxed within its symmetry and searched for lower magnetic states in small cells. Those phases were picked from lists of known and predicted crystals by earlier calculations and learned potentials' estimates, so one may have been missed. Unmeasured cells that seem to be only the host with a little of the guest weren't counted.", "The formation energy depends only on the difference between the two chemical potentials, and other pairs may give the same."], "on HSE06": ["Our DFT code then relaxed the perfect cell and four of the defect's structures in HSE06, on the same lattice. The perfect cell's atoms hardly moved. The valence-band top is the perfect cell's highest level, moved by HSE06's step from its k-point to the true top, and the gap of 2.1 eV is HSE06's by our DFT code.", "At each structure's end our DFT code searched for a lower electronic state, with the net spin free. The atoms were held in that search, so it can miss a state that is lower only once they have moved. For the states that count it found none more than 0.03 eV lower.", "With r²SCAN, VASP also relaxed the states that are stable or nearly so in a larger supercell, of 128 atoms whose images lie 16.6 Å apart, and corrected them likewise. That changed their energies by −0.04 eV at +2, +0.04 eV at +1 and −0.06 eV at 0. HSE06 wasn't run in that cell, and its energies at those charges are given the same changes. Any other charge takes the change of the nearest one that was repeated without a trapped carrier. Where its own hole is spread and not trapped, that state takes the change of the one without it.", "As the Fermi level rises through the gap, the defect's charge goes from +2 to 0. (+2/0) lies 0.04 eV above the valence-band top and 2.07 eV below the conduction-band bottom. It takes more than one electron at once, but there the charge +1 lies 0.05 eV higher, so near that a negative U isn't shown. No negative state was found to be stable in the gap.", "Counting from the valence-band top, the study from r²SCAN's energies, in the same gap, has (+1/0) at 0.19 eV. That study's energy at a charge of +1 isn't plain r²SCAN's, whose self-interaction tends to spread a carrier. The trapped hole's energy is taken from its orbital, as calculated in the same structure without that carrier.", "At a charge of 0, it has 4 Cd at 2.75 Å, where S had 4 Cd at 2.55 Å. At a charge of +2, it has 1 S at 2.45 Å and 2 Cd at 2.84 Å, where S had 4 Cd at 2.55 Å (of which 2 Cd are now 3.03 to 3.25 Å away), and lies 0.7 Å off the site, and one S atom has moved 1.1 Å towards the defect's site.", "The defect's own relaxation in HSE06 gained 0.01 eV at +2, 0.03 eV at +1 and 0.00 eV at 0.", "That near the valence-band top, and at so high a charge, (+2/0) may not lie in the gap at all, given the error of the correction for the cell's size."], "on DD-RSH-CAM": ["Our DFT code then relaxed the perfect cell and four of the defect's structures in DD-RSH-CAM, on the same lattice. The perfect cell's atoms hardly moved. The valence-band top is the perfect cell's highest level, moved by DD-RSH-CAM's step from its k-point to the true top, and the gap of 2.7 eV is DD-RSH-CAM's by our DFT code. DD-RSH-CAM's share of exact exchange falls from 100% at short range to 18% at long range, which is the inverse of the crystal's electronic permittivity, and is half way between at 0.4 Å.", "At each structure's end our DFT code searched for a lower electronic state, with the net spin free. The atoms were held in that search, so it can miss a state that is lower only once they have moved. For the states that count it found none more than 0.03 eV lower.", "With r²SCAN, VASP also relaxed the states that are stable or nearly so in a larger supercell, of 128 atoms whose images lie 16.6 Å apart, and corrected them likewise. That changed their energies by −0.04 eV at +2, +0.04 eV at +1 and −0.06 eV at 0. DD-RSH-CAM wasn't run in that cell, and its energies at those charges are given the same changes. Any other charge takes the change of the nearest one that was repeated without a trapped carrier. Where its own hole is spread and not trapped, that state takes the change of the one without it.", "As the Fermi level rises through the gap, the defect's charge goes from +2 to 0. (+2/0) lies 0.37 eV above the valence-band top and 2.31 eV below the conduction-band bottom. It takes more than one electron at once (negative U), and there the charge +1 lies 0.11 eV higher. No negative state was found to be stable in the gap.", "Counting from the valence-band top, the study from r²SCAN's energies, in HSE06's gap of 2.1 eV, has (+1/0) at 0.19 eV. That puts (+1/0) 1.92 eV below HSE06's conduction-band bottom. That study's energy at a charge of +1 isn't plain r²SCAN's, whose self-interaction tends to spread a carrier. The trapped hole's energy is taken from its orbital, as calculated in the same structure without that carrier.", "At a charge of 0, it has 4 Cd at 2.75 Å, where S had 4 Cd at 2.55 Å. At a charge of +2, it has 1 S at 2.43 Å and 2 Cd at 2.84 Å, where S had 4 Cd at 2.55 Å (of which 2 Cd are now 3.03 to 3.25 Å away), and lies 0.7 Å off the site, and one S atom has moved 1.1 Å towards the defect's site.", "The defect's own relaxation in DD-RSH-CAM gained 0.01 eV at +2, 0.06 eV at +1 and 0.00 eV at 0.", "The following capture's numbers are only for information, and aren't settled, since one of its two states isn't counted as stable. At a charge of +2 the defect can capture an electron from the conduction-band bottom, which frees 2.20 eV. The atoms then move, by 16.6 amu^½ Å in mass-weighted distance, and give 1.87 eV to phonons, so the emission peaks at 0.33 eV. Of that relaxation, 0.10 eV is the correction for the cell's size, mostly for the ions' polarisation beyond it. The motion and its forces are only those within the cell. By the forces that set off that motion, the phonons' mean energy is 20 meV, and so the Huang–Rhys factor is 94. That makes the band 0.45 eV wide at half its height in the cold, and 0.75 eV at 300 K. The two states' parabolas cross 0.01 eV up, which is the classical barrier to capture without light. Any error in DD-RSH-CAM's gap passes into these energies. This capture is at the level (+2/+1), 0.48 eV above the valence-band top and 2.20 eV below the conduction-band bottom. That isn't among the levels above, since the state at a charge of +1 misses being stable by 0.11 eV where it comes nearest. In that state, with one unpaired electron and 47% of the atoms' spin on one Te, it has 4 Cd at 2.81 to 2.90 Å, where S had 4 Cd at 2.55 Å."]}, "run_times": ["HSE06 single point, with a search for lower states, in our DFT code (54 atoms): 143 s on 8 vCPUs (AMD EPYC).", "HSE06 relaxation, with a search for lower states, in our DFT code, 5 runs (54 atoms): 67 to 956 s each on 8 vCPUs (AMD EPYC, Intel Xeon).", "HSE06 band edges of the host in our DFT code (2 atoms): 5 s on 16 vCPUs (AMD EPYC).", "DD-RSH-CAM single point, with a search for lower states, in our DFT code, 2 runs (54 atoms): 201 to 609 s each on 8 vCPUs (AMD EPYC, Intel Xeon).", "DD-RSH-CAM relaxation, with a search for lower states, in our DFT code, 5 runs (54 atoms): 152 to 737 s each on 8 vCPUs (AMD EPYC, Intel Xeon).", "DD-RSH-CAM band edges of the host in our DFT code (2 atoms): 7 s on 16 vCPUs (AMD EPYC).", "HSE06 single point of a reference in our DFT code, 2 runs (3 to 32 atoms): 22 to 44 s each on 8 vCPUs (AMD EPYC).", "r²SCAN single point, with a search for lower states, in our DFT code, 3 runs (54 atoms): 43 to 56 s each on 8 vCPUs (AMD EPYC).", "r²SCAN single point of a reference in our DFT code, 2 runs (3 to 32 atoms): 6 s each on 8 vCPUs (AMD EPYC)."]}